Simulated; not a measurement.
{"formula": "CoSn4", "space_group": "I4_1/acd", "property": "electric field gradients and quadrupole couplings", "method": {"name": "r²SCAN", "program": "dft", "known_error": "In our tests on 74 crystals, none a known magnet or with a U, 83 quadrupole couplings lay typically 10% from the measured ones, but small ones can be far off, and in four salts with nearly degenerate d orbitals Fe's Mössbauer splittings were mostly 1.6 to 3 times too large."}, "notes": ["The gradients are for atoms at rest. Vzz is the tensor's principal value of largest size. A coupling is the size of eQVzz/h, for the isotope's tabulated quadrupole moment Q (Stone, IAEA, INDC(NDS)-0833, 2021).", "Spin–orbit coupling is left out, which can move the gradients at and beside Sn. In our tests it moved some heavy elements' by next to nothing, and Bi's in Bi₂Se₃ by over half.", "The gradients are those of the magnetic state, whose order, uneven filling of the orbitals or slight distortion can give a site a gradient or an asymmetry that the structure's symmetry forbids. Where it makes a site's atoms differ, the largest is given. An NQR line leaves out the hyperfine field of that order, which would split it.", "The remaining notes are on the crystal's structure and ground state.", "r²SCAN puts the magnetic metals Cr, Fe and Co too low in energy beside many of their compounds, so one that has been made can seem unstable, most of all where that element is among its competing phases. r²SCAN puts grey tin, the reference for Sn, about 0.1 eV per atom too far below white tin, the metal (against the real difference in Mehl et al., arXiv:2010.07168). So a metal's formation energy can be about 0.1 eV too high for each Sn atom, as our fit to measured intermetallics also finds, with a wide scatter. That changes its energy above the hull only where elemental Sn is a competing phase."], "caution": "Some of these results are doubtful; see the notes after them.", "structure": {"origin_choice": 2, "cell": {"a": 6.179, "c": 23.357}, "sites": [["Co", "8b", 0, 0.25, 0.125], ["Sn", "32g", 0.1946, 0.0533, 0.3123]], "relaxed_in": "r²SCAN", "starting_structure": "a guess, made by putting other elements into another crystal's structure, and relaxing or resizing it with learned potentials"}, "values": {"sites": {"Co": {"Vzz_1e21_V_per_m2": 1.33, "asymmetry": 0.56, "Vzz_axis": "along c", "isotope": "59Co", "quadrupole_coupling_size_MHz": 13.5, "highest_NQR_line_MHz": 2.8}, "Sn": {"Vzz_1e21_V_per_m2": 13.5, "asymmetry": 0.65}}}, "ground_state": {"method": "r²SCAN", "program": "dft", "energy_above_hull_meV_per_atom": 85, "magnetic_order": "antiferromagnetic", "kind_of_order_is_decided_in_this_method": false}, "notes_on_the_results": {"notes": ["At Co, a coarser mesh of k-points changes the gradient by 14%.", "By Löwdin's projections, Co's d orbitals hold 8.07 electrons, and dxy + dx²−y² − (dxz + dyz)/2 − dz² is +0.01, with z along the axis of Vzz. These counts move charge from anions to cations, so they compare only between sites with like neighbours, and to about 0.03 electron. A positive imbalance makes Vzz more positive, but uneven p orbitals, which aren't counted, often outweigh it.", "At Sn, a coarser mesh of k-points may change the gradient by up to a quarter, or by 0.04 × 10²¹ V/m² where it is small.", "The remaining notes are on the crystal's structure and ground state.", "The magnetic order is undecided, since the lowest states are too close to rank with confidence. DFT often gives a metal weak moments that the real one lacks, so this one's may not be real."]}, "run_times": {"this_property": ["r²SCAN single point with electric field gradients, 2 runs (40 atoms, spin-polarised): 97 s (64 k-points) and 4.5 min (144 k-points) on 16 vCPUs (AMD EPYC).", "r²SCAN single point (40 atoms, 128 k-points, spin-polarised): 4.4 min on 16 vCPUs (AMD EPYC).", "Together these used 2.8 vCPU-hours."]}}